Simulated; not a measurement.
{"material": "amorphous SiO₂/largely crystalline HfO₂ with an oxide layer of 75% Pb and 25% V", "family": "dipole layers between amorphous silica and largely crystalline hafnia", "design": {"dopant": "Pb", "codopant": "V", "share": 25}, "added_cations_1e14_per_cm2": {"Pb": 5.44, "V": 1.81}, "method": "Learned potentials made this structure. NEP89 quenched the two films, and PET-MAD relaxed them, and then, with every mass set to 25 u, melted the middle of the stack at 5000 K, held it at 3200 K for 4.5 ps, cooled it to 1400 K in 9 ps and then to 100 K, and relaxed it. r²SCAN at 500 eV (PAW, Γ point, dipole correction) then relaxed it for up to 12 steps, towards 0.12 eV/Å. Atoms tagged 0 stayed where the potentials put them, and those tagged 2 moved as one body. The undoped stacks' and crystalline oxides' values were calculated beforehand in the DFT code, with the same PAW files. A threshold shift is the vacuum step of a blank, which is the same stack with a layer of HfO₂, less this stack's.", "check_against_measurements": "This method missed its check: for six elements, differences between mean shifts were 0.32 V off, where 0.25 was allowed and predicting no change gives 0.44. That supports a large change's direction, and not its size. The other quantities are unchecked. No measured shift was compared for Pb. No measured shift was compared for V.", "limits": "There is no silicon channel, gate metal or fixed charge, and the layer was put at the interface by hand. The potentials have no explicit long-range electrostatics. PET-MAD's energies favour large dipoles more than r²SCAN's do, so it probably exaggerates differences between layers. The slab's free faces can set its gap. The melt's height is fixed by an assumed volume for each oxide, which the added thickness mostly repeats.", "note": "This is one small glass. Its step scatters from glass to glass by 0.6 to 1.2 V, depending on the layer, so only the mean of many is a prediction. A state's shares are as the DFT code divides it among the atoms, and another division would give other shares.", "zero_of_the_shifts": "The blank only adds HfO₂ to HfO₂, which should shift nothing, yet its vacuum step lies 0.26 ± 0.05 V from that of the stack with no layer, for an unknown cause. So the zero of these shifts is unsure by about that much, and those from the blank were mostly more negative than the measured ones.", "threshold_shift_of_all_cells_V": {"mean": -0.784, "standard_error": 0.07, "cells": 127, "mean_from_the_stack_with_no_layer": -0.523}, "r2SCAN": {"vacuum_step_hafnia_less_silica_eV": -0.2, "slab_gap_eV": 2.49, "highest_filled_state_shares": {"Si": 0.02, "O": 0.74, "Hf": 0.02, "V": 0.0, "Pb": 0.22}, "lowest_empty_state_shares": {"Si": 0.01, "O": 0.29, "Hf": 0.02, "V": 0.68, "Pb": 0.0}, "threshold_shift_V": -0.421, "largest_force_left_eV_per_angstrom": 0.091, "dopants": {"Pb": {"effective_coordination_number": 4.29, "oxygen_bond_angstrom": 2.456, "share_of_its_oxygens_on_Si": 0.5, "share_of_its_oxygens_on_Hf": 0.65}, "V": {"effective_coordination_number": 3.39, "oxygen_bond_angstrom": 1.684, "share_of_its_oxygens_on_Si": 0.5, "share_of_its_oxygens_on_Hf": 0.38}}, "Si_O_Si_bridges": 38, "oxygens_on_one_Si": 19, "O_O_bonds": 0}, "structure_from_the_learned_potentials": {"cell_angstrom": [10.5, 10.5, 30.0], "elements": "Si O O Si Si O O O O Si O O O Si O Si O Si O O O O Si O Si Si Si Si O O Si O O O Si Si Si Si O O O O Si O O O Si O O O O O O O O Si O O O O O O O O O Si O Si O Si O Si O O O Hf O O Hf O Hf Hf Hf O O Hf Hf O Hf O O O Hf O Hf O O O O O Hf Hf O O Hf O Hf O O O O O O Hf Hf O O Hf O O O O O Hf O Hf O O O Hf O Hf O O O Hf Hf O O Hf O O O O O O O O O V Pb O Pb Pb O O Pb O Pb O V Pb O", "tags": "0111101011101010110111000111001100110100100001010011111111011110001000012122112121212112222112111121222122111121111221221211222222122112121121211111111111111111111", "positions_angstrom": [[6.169, 8.598, 8.614], [0.908, 10.332, 11.821], [9.601, 3.146, 9.828], [10.014, 10.012, 11.061], [10.115, 4.636, 17.603], [3.147, 6.063, 6.855], [3.93, 5.637, 10.533], [7.966, 6.501, 6.111], [5.376, 8.511, 10.067], [8.577, 8.03, 12.444], [0.074, 3.842, 18.926], [3.481, 0.656, 8.274], [3.656, 6.02, 16.541], [1.668, 5.991, 7.545], [5.61, 9.662, 12.474], [1.436, 3.488, 6.246], [1.414, 2.701, 14.467], [2.807, 1.841, 14.557], [7.749, 8.847, 8.805], [6.202, 7.002, 17.071], [5.22, 0.782, 10.328], [1.673, 6.682, 11.668], [9.06, 3.06, 6.591], [9.16, 4.525, 7.236], [2.323, 1.757, 8.462], [9.696, 3.642, 11.376], [5.164, 5.765, 17.096], [2.528, 6.254, 10.413], [2.502, 4.258, 5.232], [5.231, 5.897, 5.455], [8.846, 7.886, 9.529], [0.664, 3.073, 11.924], [0.892, 1.212, 8.984], [1.892, 6.64, 9.024], [4.942, 9.812, 11.048], [1.374, 3.715, 13.217], [6.396, 6.218, 6.598], [2.401, 10.214, 12.441], [6.425, 4.864, 7.536], [9.197, 1.808, 7.625], [8.908, 9.603, 12.198], [5.918, 7.503, 7.454], [6.14, 3.351, 6.959], [2.119, 2.193, 6.91], [5.834, 2.175, 8.028], [2.924, 2.86, 9.478], [3.899, 4.96, 5.882], [3.32, 9.688, 11.209], [10.445, 3.09, 5.651], [4.702, 3.563, 6.21], [2.538, 9.157, 13.68], [0.626, 5.124, 13.6], [8.535, 3.337, 12.394], [10.018, 5.277, 11.22], [5.67, 4.67, 15.964], [0.281, 6.115, 12.364], [3.88, 6.893, 14.011], [9.279, 0.646, 10.18], [7.493, 2.953, 6.076], [4.991, 6.076, 20.73], [7.417, 7.812, 13.516], [10.157, 8.714, 10.044], [9.63, 3.566, 16.493], [9.209, 6.753, 8.442], [0.376, 6.528, 6.624], [5.028, 0.92, 8.693], [8.163, 7.382, 10.959], [9.854, 1.72, 9.107], [5.696, 10.062, 8.193], [9.309, 6.097, 6.994], [1.32, 4.409, 7.605], [3.399, 8.241, 14.772], [7.338, 10.031, 22.95], [9.127, 8.865, 21.124], [2.084, 2.295, 24.715], [5.588, 3.666, 23.24], [3.533, 0.034, 19.132], [7.118, 2.719, 18.591], [3.84, 6.25, 24.343], [2.038, 1.01, 20.968], [2.088, 3.665, 23.242], [4.178, 4.839, 14.477], [9.087, 8.917, 23.243], [5.841, 0.764, 20.712], [5.591, 5.105, 24.766], [7.27, 2.254, 20.564], [0.079, 7.596, 20.682], [7.337, 7.505, 22.758], [0.34, 6.252, 24.343], [0.335, 7.504, 22.758], [9.088, 7.546, 24.716], [5.529, 8.749, 21.095], [3.978, 1.543, 20.653], [5.59, 10.355, 24.766], [2.119, 6.931, 17.803], [3.967, 2.725, 19.074], [5.62, 4.782, 13.254], [7.828, 7.706, 19.287], [2.085, 7.545, 24.718], [2.594, 0.627, 15.582], [2.087, 8.916, 23.244], [7.34, 6.251, 24.342], [3.833, 7.504, 22.759], [4.983, 1.042, 16.921], [0.338, 1.002, 24.34], [0.338, 10.029, 22.952], [1.58, 10.2, 19.487], [6.486, 9.68, 18.387], [2.248, 3.638, 21.065], [0.857, 8.172, 18.875], [0.334, 2.253, 22.756], [0.779, 5.662, 17.148], [9.037, 3.257, 21.126], [0.462, 2.665, 20.512], [7.232, 9.574, 20.243], [9.088, 10.355, 24.766], [3.832, 2.253, 22.757], [4.742, 9.756, 17.623], [0.34, 4.781, 22.953], [2.089, 10.354, 24.767], [3.811, 8.061, 18.487], [5.585, 2.296, 24.712], [2.056, 8.665, 21.06], [3.926, 7.677, 20.539], [2.091, 5.103, 24.768], [3.838, 1.002, 24.341], [9.085, 2.296, 24.712], [3.838, 4.78, 22.953], [5.586, 7.546, 24.714], [9.088, 3.667, 23.24], [4.634, 9.001, 15.529], [7.339, 1.003, 24.339], [3.837, 10.029, 22.953], [0.246, 1.158, 19.274], [8.678, 8.246, 16.71], [5.588, 8.917, 23.242], [3.909, 4.522, 20.072], [7.334, 2.256, 22.756], [5.447, 3.395, 21.116], [5.716, 2.809, 17.164], [9.089, 5.105, 24.766], [8.322, 0.693, 20.093], [7.339, 4.782, 22.95], [7.133, 2.396, 15.824], [8.743, 5.64, 17.787], [2.182, 8.178, 15.926], [2.976, 1.142, 13.04], [9.744, 5.945, 20.609], [1.044, 10.176, 17.421], [7.919, 7.198, 17.642], [8.015, 4.092, 14.603], [5.173, 4.812, 18.379], [4.325, 3.3, 11.125], [8.916, 1.564, 17.35], [9.968, 7.354, 12.932], [3.973, 2.844, 15.025], [6.656, 9.853, 14.439], [2.909, 4.166, 12.905], [7.575, 5.619, 20.496], [10.482, 10.17, 15.002], [1.331, 9.906, 15.823], [5.653, 6.799, 12.208], [2.617, 6.072, 19.579]]}, "structure_after_r2SCAN": {"cell_angstrom": [10.5, 10.5, 30.0], "elements": "Si O O Si Si O O O O Si O O O Si O Si O Si O O O O Si O Si Si Si Si O O Si O O O Si Si Si Si O O O O Si O O O Si O O O O O O O O Si O O O O O O O O O Si O Si O Si O Si O O O Hf O O Hf O Hf Hf Hf O O Hf Hf O Hf O O O Hf O Hf O O O O O Hf Hf O O Hf O Hf O O O O O O Hf Hf O O Hf O O O O O Hf O Hf O O O Hf O Hf O O O Hf Hf O O Hf O O O O O O O O O V Pb O Pb Pb O O Pb O Pb O V Pb O", "tags": "0111101011101010110111000111001100110100100001010011111111011110001000012122112121212112222112111121222122111121111221221211222222122112121121211111111111111111111", "positions_angstrom": [[6.169, 8.598, 8.614], [0.904, 10.247, 11.775], [9.534, 3.139, 9.795], [9.993, 9.964, 11.043], [10.037, 3.942, 17.319], [3.147, 6.063, 6.855], [3.923, 5.576, 10.506], [7.966, 6.501, 6.111], [5.405, 8.484, 10.066], [8.594, 7.93, 12.45], [0.002, 3.21, 18.672], [3.481, 0.656, 8.274], [3.628, 5.506, 16.256], [1.668, 5.991, 7.545], [5.61, 9.666, 12.477], [1.436, 3.488, 6.246], [1.29, 2.414, 14.413], [2.634, 1.508, 14.618], [7.749, 8.847, 8.805], [6.15, 6.451, 16.859], [5.174, 0.743, 10.326], [1.507, 6.321, 11.584], [9.06, 3.06, 6.591], [9.16, 4.525, 7.236], [2.323, 1.757, 8.462], [9.509, 3.426, 11.403], [5.122, 5.214, 16.863], [2.489, 6.113, 10.389], [2.502, 4.258, 5.232], [5.231, 5.897, 5.455], [8.841, 7.88, 9.526], [0.491, 2.879, 11.909], [0.892, 1.212, 8.984], [1.892, 6.64, 9.024], [4.941, 9.762, 11.057], [1.296, 3.44, 13.174], [6.396, 6.218, 6.598], [2.362, 9.998, 12.415], [6.425, 4.864, 7.536], [9.197, 1.808, 7.625], [8.916, 9.503, 12.173], [5.918, 7.503, 7.454], [6.14, 3.351, 6.959], [2.119, 2.193, 6.91], [5.834, 2.175, 8.028], [2.908, 2.883, 9.452], [3.899, 4.96, 5.882], [3.323, 9.529, 11.198], [10.445, 3.09, 5.651], [4.702, 3.563, 6.21], [2.364, 8.841, 13.584], [0.642, 4.885, 13.613], [8.328, 2.874, 12.283], [9.67, 5.071, 11.464], [5.661, 4.166, 15.723], [0.158, 5.885, 12.43], [3.624, 6.48, 13.768], [9.288, 0.637, 10.183], [7.493, 2.953, 6.076], [4.841, 5.37, 20.459], [7.421, 7.642, 13.469], [10.159, 8.711, 9.984], [9.498, 2.819, 16.293], [9.209, 6.753, 8.442], [0.376, 6.528, 6.624], [5.028, 0.92, 8.693], [8.196, 7.325, 10.932], [9.854, 1.72, 9.107], [5.696, 10.062, 8.193], [9.309, 6.097, 6.994], [1.32, 4.409, 7.605], [3.194, 7.794, 14.591], [7.188, 9.302, 22.631], [9.004, 8.197, 20.816], [1.934, 1.567, 24.397], [5.438, 2.938, 22.921], [3.332, -0.578, 18.756], [6.935, 2.068, 18.254], [3.69, 5.522, 24.024], [1.866, 0.333, 20.627], [1.938, 2.937, 22.924], [4.096, 4.496, 14.317], [8.937, 8.188, 22.924], [5.666, 0.076, 20.393], [5.441, 4.377, 24.448], [7.09, 1.576, 20.225], [-0.065, 6.906, 20.37], [7.186, 6.776, 22.44], [0.19, 5.524, 24.024], [0.185, 6.776, 22.44], [8.938, 6.818, 24.397], [5.383, 8.044, 20.771], [3.815, 0.885, 20.313], [5.44, 9.627, 24.447], [1.979, 6.29, 17.494], [3.874, 2.064, 18.704], [5.55, 4.572, 13.097], [7.774, 7.054, 18.995], [1.935, 6.817, 24.399], [2.294, 0.278, 15.6], [1.937, 8.188, 22.925], [7.19, 5.523, 24.023], [3.683, 6.776, 22.441], [4.989, 0.359, 16.533], [0.188, 0.274, 24.022], [0.188, 9.301, 22.634], [1.419, 9.52, 19.168], [6.356, 9.0, 18.112], [2.143, 2.918, 20.737], [0.716, 7.479, 18.556], [0.184, 1.525, 22.438], [0.738, 4.924, 16.83], [8.871, 2.549, 20.796], [0.32, 1.998, 20.223], [7.092, 8.884, 19.953], [8.938, 9.626, 24.447], [3.681, 1.525, 22.438], [4.615, 9.102, 17.358], [0.19, 4.052, 22.634], [1.939, 9.626, 24.448], [3.672, 7.426, 18.22], [5.435, 1.568, 24.393], [1.91, 7.986, 20.738], [3.776, 6.971, 20.254], [1.941, 4.375, 24.449], [3.688, 0.274, 24.022], [8.935, 1.568, 24.393], [3.688, 4.052, 22.634], [5.436, 6.818, 24.395], [8.938, 2.939, 22.922], [4.44, 8.465, 15.357], [7.189, 0.275, 24.02], [3.687, 9.301, 22.634], [0.075, 0.526, 18.94], [8.681, 7.634, 16.475], [5.437, 8.189, 22.923], [3.77, 3.851, 19.747], [7.184, 1.528, 22.437], [5.28, 2.687, 20.787], [5.505, 2.218, 16.831], [8.939, 4.377, 24.447], [8.15, 0.022, 19.706], [7.189, 4.054, 22.632], [6.841, 1.828, 15.345], [8.7, 4.992, 17.476], [1.966, 7.65, 15.705], [2.947, 0.843, 13.128], [9.607, 5.253, 20.321], [0.675, 9.49, 17.154], [7.898, 6.566, 17.351], [7.912, 3.59, 14.474], [5.035, 4.21, 18.098], [4.436, 3.286, 11.037], [8.87, 0.78, 17.248], [9.995, 7.239, 12.94], [3.797, 2.504, 15.137], [6.549, 9.976, 14.537], [2.856, 3.756, 12.817], [7.437, 4.955, 20.208], [10.306, 9.754, 14.722], [1.116, 9.427, 15.569], [5.679, 6.737, 12.263], [2.486, 5.404, 19.264]]}, "run_times": ["melt and quench of 2 cells with the learned potential PET-MAD, 64 runs (163 atoms): 3,244 to 5,828 s each on 4 vCPUs (AMD EPYC, Intel Xeon).", "r²SCAN relaxation, 127 runs (163 atoms): 108 to 819 s each on 16 vCPUs (AMD EPYC, Intel Xeon).", "HSE06 single point, 4 runs (163 atoms): 756 to 891 s each on 16 vCPUs (AMD EPYC)."]}